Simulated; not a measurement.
{"series": "Core levels after adsorption of compounds of S on hydroxylated monoclinic HfO₂(-111), with 2.3 terminal OH and 2.3 bridging OH per nm²", "what_changes": "the ligands", "about": "These values are gathered from the members' own records, and the series may have further members that aren't given here. A pair of members is compared in the methods that have both. The methods disagree on it if two put it in opposite orders, each by more than any stated margin, and it's otherwise too close to tell if one is within that margin. Signs are counted likewise. A percentage is null where the mean size is within the margin. Agreement between methods doesn't show that they're right.", "quantities": [{"quantity": "shift of the named atom's line from the free molecule's, in eV", "methods_and_checks": ["Plane-wave PAW DFT in VASP 6.6.1, as the difference of total energies with and without a core hole, corrected on a surface for the hole's periodic images. Each functional takes the same structure, which r²SCAN+rVV10 in our DFT code relaxed, mostly from a learned potential's proposal. Each element's binding energies are tied to one measured line, so the functionals' agreement on their size shows little, and it's their changes between members that test them. The runs have a frozen core, and on our test molecules r²SCAN's 2p shifts of Al, Si, P and S were on average 6 to 7% larger than all-electron PySCF's, by up to 0.6 eV, and some metals' were off by as large a share or more. A small shift whose initial- and final-state parts nearly cancel can be off by a larger one. A member with unlike atoms of an element gives the sort that its note names. Unless the quantity names an element, that atom can be of another element from one member to the next, as the one that binds comes first. Outside metals each face has its own zero, its vacuum level, so a change of binding energy between faces includes that of their potentials, and spectra wouldn't show it as it stands. Members can differ in their site and coverage, and their own records have the known errors."], "members": [{"member": "SOCl2", "note": "2p3/2 of Cl in SOCl2, bonded to S, and to Hf of the surface; counted from free SOCl2's Cl bonded to S; its own record has a doubt; its sort is unchecked against measurements", "r²SCAN": -3.04, "HSE06": -3.05, "PBEsol": -3.0}, {"member": "SF4", "note": "2p3/2 of S in SF4, bonded to 3 F, and to O of the surface; counted from free SF4's S bonded to 4 F; its own record has a doubt; its sort is unchecked against measurements. Its energy was slow to settle, probably as electrons drifted into a level that the hole pulls down, so every functional's value may include some or all of that transfer.", "r²SCAN": -2.2, "HSE06": -1.95, "PBEsol": -2.25}, {"member": "SF6", "note": "1s of F in SF6, bonded to S, and to Hf of the surface; counted from free SF6's F bonded to S; its own record has a doubt; its sort is unchecked against measurements. Its energy was slow to settle, probably as electrons drifted into a level that the hole pulls down, so every functional's value may include some or all of that transfer.", "HSE06": -1.01, "PBEsol": -1.15}]}, {"quantity": "S 2p3/2 binding energy from the clean face's vacuum level, in eV", "methods_and_checks": ["Plane-wave PAW DFT in VASP 6.6.1, as the difference of total energies with and without a core hole, corrected on a surface for the hole's periodic images. Each functional takes the same structure, which r²SCAN+rVV10 in our DFT code relaxed, mostly from a learned potential's proposal. Each element's binding energies are tied to one measured line, so the functionals' agreement on their size shows little, and it's their changes between members that test them. The runs have a frozen core, and on our test molecules r²SCAN's 2p shifts of Al, Si, P and S were on average 6 to 7% larger than all-electron PySCF's, by up to 0.6 eV, and some metals' were off by as large a share or more. A small shift whose initial- and final-state parts nearly cancel can be off by a larger one. A member with unlike atoms of an element gives the sort that its note names. Unless the quantity names an element, that atom can be of another element from one member to the next, as the one that binds comes first. Outside metals each face has its own zero, its vacuum level, so a change of binding energy between faces includes that of their potentials, and spectra wouldn't show it as it stands. Members can differ in their site and coverage, and their own records have the known errors."], "members": [{"member": "SOCl2", "note": "2p3/2 of S in SOCl2, bonded to O and Cl, and to O of the surface; its own record has a doubt; its sort is unchecked against measurements. Its energy was slow to settle, probably as electrons drifted into a level that the hole pulls down, so every functional's value may include some or all of that transfer.", "r²SCAN": 171.96, "HSE06": 172.32, "PBEsol": 171.7}, {"member": "SF4", "note": "2p3/2 of S in SF4, bonded to 3 F, and to O of the surface; its own record has a doubt; its sort is unchecked against measurements. Its energy was slow to settle, probably as electrons drifted into a level that the hole pulls down, so every functional's value may include some or all of that transfer.", "r²SCAN": 175.21, "HSE06": 175.81, "PBEsol": 174.8}], "agreement": {"margin": 0.1, "all methods": {"on_each_member's_sign": {"agree": 2, "disagree": 0}, "on_each_pair's_order": {"agree": 1, "disagree": 0}}, "HSE06 against r²SCAN": {"on_each_member's_sign": {"agree": 2, "disagree": 0}, "on_each_pair's_order": {"agree": 1, "disagree": 0}, "mean_difference": 0.48, "mean_absolute_difference_as_percent_of_the_mean_size": 0.3, "mean_absolute_difference_in_changes_between_members_as_percent_of_their_mean_size": 7.4}, "PBEsol against r²SCAN": {"on_each_member's_sign": {"agree": 2, "disagree": 0}, "on_each_pair's_order": {"agree": 1, "disagree": 0}, "mean_difference": -0.335, "mean_absolute_difference_as_percent_of_the_mean_size": 0.2, "mean_absolute_difference_in_changes_between_members_as_percent_of_their_mean_size": 4.6}}}, {"quantity": "shift from the substrate's own line, of a surface atom that the species has changed, in eV", "methods_and_checks": ["Plane-wave PAW DFT in VASP 6.6.1, as the difference of total energies with and without a core hole, corrected on a surface for the hole's periodic images. Each functional takes the same structure, which r²SCAN+rVV10 in our DFT code relaxed, mostly from a learned potential's proposal. Each element's binding energies are tied to one measured line, so the functionals' agreement on their size shows little, and it's their changes between members that test them. The runs have a frozen core, and on our test molecules r²SCAN's 2p shifts of Al, Si, P and S were on average 6 to 7% larger than all-electron PySCF's, by up to 0.6 eV, and some metals' were off by as large a share or more. A small shift whose initial- and final-state parts nearly cancel can be off by a larger one. A member with unlike atoms of an element gives the sort that its note names. Unless the quantity names an element, that atom can be of another element from one member to the next, as the one that binds comes first. Outside metals each face has its own zero, its vacuum level, so a change of binding energy between faces includes that of their potentials, and spectra wouldn't show it as it stands. Members can differ in their site and coverage, and their own records have the known errors."], "members": [{"member": "SOCl2", "note": "4f7/2 of surface Hf bonded to 6 O, and to Cl of the species; its own record has a doubt; its sort is unchecked against measurements", "r²SCAN": 0.19, "HSE06": 0.2, "PBEsol": 0.18}, {"member": "SF4", "note": "4f7/2 of surface Hf bonded to 6 O, and to F of the species; its own record has a doubt; its sort is unchecked against measurements", "r²SCAN": 0.18, "HSE06": 0.19, "PBEsol": 0.17}, {"member": "SF6", "note": "4f7/2 of surface Hf bonded to 6 O, and to F of the species; its sort is unchecked against measurements", "r²SCAN": -0.09, "HSE06": -0.08, "PBEsol": -0.07}], "agreement": {"margin": 0.1, "all methods": {"on_each_member's_sign": {"agree": 2, "disagree": 0, "too_close_to_tell": 1}, "on_each_pair's_order": {"agree": 2, "disagree": 0, "too_close_to_tell": 1}}, "HSE06 against r²SCAN": {"on_each_member's_sign": {"agree": 2, "disagree": 0, "too_close_to_tell": 1}, "on_each_pair's_order": {"agree": 2, "disagree": 0, "too_close_to_tell": 1}, "mean_difference": 0.01, "mean_absolute_difference_as_percent_of_the_mean_size": 6.5, "mean_absolute_difference_in_changes_between_members_as_percent_of_their_mean_size": 0.0}, "PBEsol against r²SCAN": {"on_each_member's_sign": {"agree": 2, "disagree": 0, "too_close_to_tell": 1}, "on_each_pair's_order": {"agree": 2, "disagree": 0, "too_close_to_tell": 1}, "mean_difference": 0.0, "mean_absolute_difference_as_percent_of_the_mean_size": 8.7, "mean_absolute_difference_in_changes_between_members_as_percent_of_their_mean_size": 10.7}}}, {"quantity": "F 1s binding energy from the clean face's vacuum level, in eV", "methods_and_checks": ["Plane-wave PAW DFT in VASP 6.6.1, as the difference of total energies with and without a core hole, corrected on a surface for the hole's periodic images. Each functional takes the same structure, which r²SCAN+rVV10 in our DFT code relaxed, mostly from a learned potential's proposal. Each element's binding energies are tied to one measured line, so the functionals' agreement on their size shows little, and it's their changes between members that test them. The runs have a frozen core, and on our test molecules r²SCAN's 2p shifts of Al, Si, P and S were on average 6 to 7% larger than all-electron PySCF's, by up to 0.6 eV, and some metals' were off by as large a share or more. A small shift whose initial- and final-state parts nearly cancel can be off by a larger one. A member with unlike atoms of an element gives the sort that its note names. Unless the quantity names an element, that atom can be of another element from one member to the next, as the one that binds comes first. Outside metals each face has its own zero, its vacuum level, so a change of binding energy between faces includes that of their potentials, and spectra wouldn't show it as it stands. Members can differ in their site and coverage, and their own records have the known errors."], "members": [{"member": "SF4", "note": "1s of F in SF4, bonded to Hf of the surface; its own record has a doubt; its sort is unchecked against measurements", "r²SCAN": 689.44, "HSE06": 689.35, "PBEsol": 689.46}, {"member": "SF6", "note": "1s of F in SF6, bonded to S, and to Hf of the surface; its own record has a doubt; its sort is unchecked against measurements. Its energy was slow to settle, probably as electrons drifted into a level that the hole pulls down, so every functional's value may include some or all of that transfer.", "HSE06": 693.87, "PBEsol": 693.64}]}]}